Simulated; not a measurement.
{"formula": "Cd4TeSe3", "space_group": "P-43m", "property": "Seebeck coefficient against doping and temperature", "of": {"carriers": "holes"}, "method": {"name": "Boltzmann equation at a constant relaxation time, on r²SCAN's bands with spin–orbit coupling and without rVV10", "program": "The DFT code and BoltzTraP2 26.3.1", "known_error": "In our tests on 18 doped crystals with gaps under 1 eV in r²SCAN, it missed 76 measured coefficients by 24 μV/K in the median, and nine in ten by under 100."}, "notes": ["BoltzTraP2 interpolated the bands from 67 k-points that symmetry leaves distinct, and misses further points near the edges by about 1 meV.", "Each mass is that of one parabolic band with as many holes and the same conductivity or Seebeck coefficient. Those are of the holes alone, and count the undoped crystal's own among them.", "While one sign of carrier conducts, the coefficient depends on how the relaxation time changes with energy, and not on its length. The second set of values has scattering in proportion to the density of states, which in doped crystals missed measurements by more, nearly always falling short, and sometimes had the wrong sign.", "Doping only moves the Fermi level in the static crystal's bands, which is crude at 10²¹ per cm³. Phonon drag and polarons are left out, and whether the crystal can be so doped or so heated isn't calculated.", "The remaining notes are on the crystal's structure and ground state.", "Without spin–orbit coupling, a narrow gap in r²SCAN+rVV10 of a compound of Sb, Te, Hg or Tl can be too wide as well as too narrow.", "With spin–orbit coupling a gap in r²SCAN+rVV10 is usually too narrow, so it needn't be nearer the real one than the gap without."], "caution": "Some of these results are doubtful; see the notes after them.", "values": {"net_doping_per_cm3": [1e+18, 1e+19, 1e+20, 1e+21], "seebeck_coefficient_microvolt_per_K": {"300 K": [498, 303, 130, 41], "600 K": [597, 400, 213, 84], "900 K": [505, 463, 273, 121]}, "seebeck_coefficient_with_scattering_by_density_of_states_microvolt_per_K": {"300 K": [441, 248, 86, 11], "600 K": [523, 337, 152, 28], "900 K": [-408, 333, 200, 50]}, "conductivity_over_relaxation_time_1e18_per_ohm_m_s": {"300 K": [0.039, 0.39, 3.7, 29], "600 K": [0.036, 0.36, 3.5, 29], "900 K": [0.038, 0.33, 3.2, 27]}, "undoped_seebeck_coefficient_microvolt_per_K": {"600 K": -512, "900 K": -339}, "undoped_seebeck_coefficient_with_scattering_by_density_of_states_microvolt_per_K": {"600 K": -670, "900 K": -440}, "undoped_conductivity_over_relaxation_time_1e18_per_ohm_m_s": {"600 K": 0.0014, "900 K": 0.036}, "undoped_carriers_of_each_sign_per_cm3": {"600 K": 5000000000000000.0, "900 K": 1.4e+17}, "fermi_level_below_the_valence_band_top_eV": {"300 K": [-0.08, -0.02, 0.06, 0.28], "600 K": [-0.23, -0.11, 0.03, 0.27], "900 K": [-0.4, -0.22, -0.03, 0.24]}, "conductivity_mass_in_electron_masses": {"300 K": [0.72, 0.72, 0.76, 0.96], "600 K": [0.79, 0.79, 0.81, 0.98], "900 K": [0.86, 0.86, 0.88, 1.0]}, "seebeck_mass_in_electron_masses": {"300 K": [1.0, 1.0, 1.1, 1.4], "600 K": [1.1, 1.1, 1.2, 1.5], "900 K": [1.2, 1.2, 1.3, 1.5]}, "highest_power_factor_over_relaxation_time_1e10_W_per_m_K2_s": {"300 K": 6.3, "600 K": 20, "900 K": 40}, "doping_at_that_power_factor_per_cm3": {"300 K": 1e+20, "600 K": 1e+21, "900 K": 1e+21}, "seebeck_coefficient_at_that_power_factor_microvolt_per_K": {"300 K": 128, "600 K": 84, "900 K": 121}, "with_a_coefficient_of_at_least_100_microvolt_per_K": {"highest_power_factor_over_relaxation_time_1e10_W_per_m_K2_s": {"600 K": 20}, "doping_at_that_power_factor_per_cm3": {"600 K": 6e+20}, "seebeck_coefficient_at_that_power_factor_microvolt_per_K": {"600 K": 101}}, "gap_of_these_bands_eV": 0.82}, "structure": {"cell": {"a": 6.206}, "sites": [["Cd", "4e", 0.2589, 0.2589, 0.2589], ["Te", "1a", 0, 0, 0], ["Se", "3c", 0, 0.5, 0.5]], "relaxed_in": "r²SCAN+rVV10", "starting_structure": "an ordered model of a disordered alloy, made by putting other elements into a structure from the Materials Project or the Crystallography Open Database and relaxing it with the learned potential PET-OMat"}, "ground_state": {"method": "r²SCAN+rVV10", "program": "dft", "energy_above_hull_meV_per_atom": 11, "magnetic_order": "none"}, "notes_on_the_results": {"notes": ["The undoped crystal's own electrons and holes change the coefficient by 10 μV/K or more up to 10¹⁸ per cm³ at 900 K, and the second set's often at heavier doping and lower temperature too. Those values hang on the gap, and on giving electrons and holes the same relaxation time. r²SCAN usually makes a gap too narrow. HSE06 gives these bands a gap of 1.21 eV.", "The bands have a gap of 0.82 eV, against a gap of 0.98 eV without spin–orbit coupling.", "Within 0.3 eV of their top, the valence bands have maxima at Γ (one valley, shared by 2 bands).", "The undoped values hang on the gap, and the coefficient above all on the assumption that electrons and holes have the same relaxation time. At 600 K they hold only for a perfect crystal, since a real one's defects can outnumber so few carriers. At 300 K the gap is too wide for the sums to give them.", "The highest power factor is sought among the dopings of 10¹⁷ to 10²¹ per cm³ that give the coefficient the carriers' own sign, and leave the Fermi level within 0.5 eV of the gap. At 600 and 900 K it is still rising at one of those limits. At 600 K its coefficient is under 100 μV/K in size, so the carriers' own conduction of heat would leave a poor thermoelectric."]}, "run_times": {"this_property": ["r²SCAN single point, 2 runs (8 atoms): 8 s (54 k-points) and 12 s (256 k-points) on 4 vCPUs (AMD EPYC).", "r²SCAN single point with band energies, 2 runs (8 atoms, 5×5×5 k-mesh): 9 s (bands at 2 k-points) and 17 s (bands at 36 k-points) on 4 vCPUs (AMD EPYC).", "r²SCAN+SOC single point with band energies, 4 runs (8 atoms, 5×5×5 k-mesh): from 12 s (bands at 8 k-points) to 23 s (bands at 44 k-points) on 16 vCPUs (AMD EPYC), summing to 69 s.", "BoltzTraP2, band interpolation and Boltzmann transport (8 atoms, 14 bands, 67 irreducible k-points): 9 s on 4 vCPUs (AMD EPYC).", "BoltzTraP2, band interpolation and search for valleys (8 atoms, 14 bands, 67 irreducible k-points): 6 s on 4 vCPUs (AMD EPYC).", "Together these used 22 vCPU-minutes."]}}